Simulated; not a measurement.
{"formula": "Sc2Co12P7", "space_group": "P-6", "property": "magnetic ground state among collinear orders", "method": {"name": "r²SCAN", "program": "dft", "known_error": "On metals of V to Ni other than oxides and halides in our tests, it told rightly whether a magnet has a net moment or is an antiferromagnet in 82 of 96, made strong magnets' net moments 14% too large on average, and gave moments to 13 of 22 that have no magnetic order. Its competing phases and elements may have used one too. Put on one zero, their energies agreed within 0.13 meV per atom in nine of ten, but about one magnetic run in fifty ended in another state."}, "notes": ["The moments are spins alone, and a site's is that within a sphere whose radius is about 0.4 of its atom's shortest bond.", "A label such as Co1 counts that element's sites, in the structure's order.", "The polarisation is averaged over about 0.1 eV.", "Moments that are too large can reverse the polarisation's sign, as they do in iron.", "r²SCAN puts the magnetic metals Cr, Fe and Co too low in energy beside many of their compounds, so one that has been made can seem unstable, most of all where that element is among its competing phases.", "In our tests r²SCAN made most magnetic metals' net moments too large, a few by over half. A weak moment can be several times too large, and even a large one may not be real."], "caution": "Some of these results are doubtful; see the notes after them.", "structure": {"cell": {"a": 8.843, "c": 3.51}, "sites": [["Sc", "1a", 0, 0, 0], ["Sc", "1d", "1/3", "2/3", 0.5], ["Co", "3j", 0.1012, 0.3949, 0], ["Co", "3j", 0.3923, 0.2153, 0], ["Co", "3k", 0.0504, 0.77, 0.5], ["Co", "3k", 0.5351, 0.102, 0.5], ["P", "1e", "2/3", "1/3", 0], ["P", "3j", 0.0802, 0.6291, 0], ["P", "3k", 0.2578, 0.0421, 0.5]], "relaxed_in": "r²SCAN", "starting_structure": "a calculated one from the Materials Project"}, "values": {"magnetic_order": "ferromagnetic", "kind_of_order_is_decided_in_this_method": true, "net_moment_μB_per_formula_unit": 6.13, "magnetisation_T": 0.3, "site_moments_μB": {"Co1": 0.48, "Co2": 0.36, "Co3": 0.27, "Co4": 1.19, "P1": -0.04}, "spin_polarisation_at_fermi_level_percent": 23, "list_of_orders": [{"order": "parallel spins", "energy_meV_per_magnetic_atom": 0}, {"order": "spins opposed in none of the Co2–Co3 pairs at 2.51 Å, none of the Co1–Co3 pairs at 2.56 Å, none of the Co4–Co4 pairs at 3.51 Å and 2/3 of the Co1–Co2 pairs at 3.64 Å (0.3 to 1.2 μB on only 5/6 of the Co)", "energy_meV_per_magnetic_atom": 21}, {"order": "spins opposed in all of the Co2–Co3 pairs at 2.51 Å, none of the Co1–Co3 pairs at 2.56 Å, none of the Co4–Co4 pairs at 3.51 Å and 2/3 of the Co1–Co2 pairs at 3.64 Å (0.2 to 1.3 μB on only 5/6 of the Co)", "energy_meV_per_magnetic_atom": 67}]}, "ground_state": {"method": "r²SCAN", "program": "dft", "energy_above_hull_meV_per_atom": 1}, "notes_on_the_results": {"notes": ["By their coarse meshes of k-points, the list's energies can be several meV off.", "This is the lowest state found from 14 collinear starts. The list's distances and energies, per magnetic atom, are from rougher runs with fewer k-points, on the structure relaxed from parallel spins. With the two compared states relaxed and with the full k-points, the best other state (spins opposed in none of the Co2–Co3 pairs at 2.51 Å, half of Co1–Co3 at 2.56 Å, none of Co4–Co4 at 3.51 Å and 2/3 of Co1–Co2 at 3.64 Å) lies 18.2 meV per magnetic atom higher. The list leaves out further states, from +112 up. The atoms that count as magnetic here are 1/4 of the Co."]}}